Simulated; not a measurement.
{"reaction": "GaCl2(NEt2) → GaHCl2 + EtN=CHMe", "what": "β-Hydride elimination from NEt2 in dichloro(diethylamido)gallium, in the gas", "ligands": {"NEt2": "diethylamido"}, "about": "Each species is calculated as one uncharged molecule in vacuum, in its lowest form found, whatever its form in a real solid, liquid or vapour. Molecules are chosen to fill series, and some have never been made.", "series": ["β-Hydride elimination from NEt2 in MCl2(NEt2), in the gas", "β-Hydride elimination from X in GaCl2X, in the gas", "β-Hydride elimination from NEt2 in Ga(NEt2)Z2, in the gas"], "method": {"program": "The DFT code, in Gaussian basis sets, with all electrons and scalar relativity (X2C).", "structures": "Shapes, conformers and spins were searched with the learned potential OrbMol-v2. The lowest few of each spin were then relaxed in PBE0-D3(BJ), which also gave the harmonic vibrations. That used x2c-TZVPPall on C and H, and the energies' basis on other atoms.", "energies": "Single points on those structures, each with a search for lower electronic states, in x2c-TZVPPall (quadruple zeta from K on) with added diffuse functions, and with no counterpoise correction. Open shells are unrestricted, and so is a singlet where that lowers it. Each species has the spin that is lowest in ωB97M-V, which is the main method. ωB97M(2) is a double hybrid.", "CCSD(T)": "On restricted Hartree–Fock orbitals, in x2c-TZVPPall, plus MP2's change on going to x2c-QZVPPall with added diffuse functions. Hf to Hg instead have cc-pwCVTZ-PP and cc-pwCVQZ-PP, with core potentials. The valence is correlated, with any shells just under it, and the rest is frozen. It isn't extrapolated to a complete basis.", "thermal_terms": "An ideal gas at 1 bar, of rigid rotors with PBE0-D3(BJ)'s unscaled harmonic vibrations. The entropy of modes under about 100 cm⁻¹ is damped by Grimme's formula. Only one conformer counts, so entropies and free energies of floppy molecules are rough. All the methods share these terms, and the spin–orbit shift.", "charges_and_bond_orders": "Intrinsic charges and spin populations come from the DFT code's own form of intrinsic atomic orbitals, and bond orders are Wiberg–Mayer indices in similar orbitals.", "spin_orbit_coupling": "Only degenerate radicals' first-order lowering is counted, from their PBE0 orbitals, or for a free atom from the DFT code's built-in PBE atom."}, "check_against_measurements": "This kind of step is unchecked, as the check had no such case. On 16 measured enthalpies of reductive elimination (of H2, CH4, SiH4 or a halogen, mostly from groups 13 and 14), ωB97M-V is off by a mean of 11 kJ/mol (3.7%), and passes the marks that were set beforehand.", "check_of_the_search": "Of 139 random reactions that were searched again, with 2.5 times the effort and other random starts, 0 of 263 species and 2 of 32 saddles came out over 4 kJ/mol lower. The largest fall in a barrier was 41 kJ/mol (13%). The reaction enthalpies moved by a mean of 0.1 kJ/mol (0.04%). That leaves out 1 whose repeat hadn't ended.", "products_less_reactants": {"enthalpy_at_298_K_kJ_per_mol": {"ωB97M-V": 107.8, "PBE0-D3(BJ)": 116.8, "r²SCAN-D4": 109.5, "ωB97M(2)": 114.4, "CCSD(T)": 115.9}, "agreement": "The 5 values agree on its sign. They span 9 kJ/mol, or 8% of ωB97M-V's.", "its_parts_kJ_per_mol": {"ωB97M-V electronic energy": 127.1, "spin–orbit shift": 0.0, "PBE0-D3(BJ) zero-point energy": -19.6, "heating to 298 K": 0.3}, "PBE0-D3(BJ)_entropy_at_298_K_J_per_mol_K": 180, "ωB97M-V_Gibbs_energy_at_1_bar_kJ_per_mol": {"298 K": 54, "500 K": 14, "700 K": -25}, "D3(BJ)_dispersion's_part_of_PBE0's_value_kJ_per_mol": 16.1}, "barrier": {"path": "One step, in the reactant's spin, in which a hydrogen moves from the ligand's β carbon to the centre, through a four-membered ring. No other mechanism was searched, and one may be faster.", "search": "It's the lowest found in 24 tries with the learned potential OrbMol-v2, refined in PBE0-D3(BJ). Only the potential's own saddle, which lies close by, was followed downhill to both sides.", "check_against_measurements": "This reaction counts as unchecked, as the check had too few cases like it. A check on 9 measured activation energies (of β-hydride elimination from alkyls of B, Al and Ga, and of the decay of SiH4, Si2H6 and GeH4) missed its marks, as only 5 gave a saddle in PBE0. With ωB97M-V added for such saddles, 9 of the same cases give one, and ωB97M-V is off by a mean of 10 kJ/mol (6.3%), and most on Si2H6, whose saddle lies under its products. Its changes between like molecules are 83% off, and too few are clear for a verdict.", "from_the_separate_reactants_to_the_saddle_without_tunnelling": {"enthalpy_at_298_K_kJ_per_mol": {"ωB97M-V": 158.9, "PBE0-D3(BJ)": 155.7, "r²SCAN-D4": 144.6, "ωB97M(2)": 161.7, "CCSD(T)": 161.3}, "agreement": "The 5 values agree on its sign. They span 17 kJ/mol, or 11% of ωB97M-V's.", "its_parts_kJ_per_mol": {"ωB97M-V electronic energy": 176.2, "spin–orbit shift": 0.0, "PBE0-D3(BJ) zero-point energy": -15.4, "heating to 298 K": -1.9}, "PBE0-D3(BJ)_entropy_at_298_K_J_per_mol_K": -10, "ωB97M-V_Gibbs_energy_at_1_bar_kJ_per_mol": {"298 K": 162, "500 K": 162, "700 K": 162}, "D3(BJ)_dispersion's_part_of_PBE0's_value_kJ_per_mol": -1.5}, "saddle_in_PBE0-D3(BJ)": {"imaginary_wavenumber_cm⁻¹": 734, "breaking": [{"bond": "C–H", "length_Å": 1.646, "order": 0.32}, {"bond": "Ga–N", "length_Å": 1.967, "order": 0.53}], "forming": [{"bond": "Ga–H", "length_Å": 1.698, "order": 0.46}], "moving_hydrogen's_intrinsic_charge_e": -0.12, "centre's_intrinsic_charge_e": 0.78, "atoms_Å": "Ga 0.000 0.000 0.000; Cl 0.382 0.886 1.902; Cl -1.750 -1.169 -0.326; C -0.055 1.788 -3.887; C -0.487 0.921 -2.720; N 0.383 1.131 -1.563; C 1.547 0.442 -1.582; C 2.750 1.008 -0.906; H -0.062 2.841 -3.603; H -0.726 1.651 -4.736; H 0.956 1.533 -4.215; H -1.506 1.175 -2.423; H -0.506 -0.136 -3.021; H 1.361 -0.841 -0.567; H 1.752 -0.205 -2.441; H 3.165 1.758 -1.587; H 3.503 0.244 -0.719; H 2.487 1.510 0.024"}}, "rates": {"method": "Transition-state theory for this one path, with no tunnelling or recrossing. It's capped where the step or its reverse would outrun the collisions of hard spheres 5 Å across. It's the forward rate alone, in the high-pressure limit, so a small molecule at a reactor's pressure can be far slower, and a surface far faster. The rates aren't checked against measurements, and an error of 10 kJ/mol changes one 8-fold at 300 °C. The methods share their entropies, whose error can be tenfold too, and isn't in the spread.", "200 °C": {"log10_of_the_rate_per_s": {"ωB97M-V": -4.9, "PBE0-D3(BJ)": -4.6, "r²SCAN-D4": -3.4, "ωB97M(2)": -5.2, "CCSD(T)": -5.2}, "spread_across_methods_in_powers_of_ten": 1.9, "in_ωB97M-V": {"set_by": "the saddle", "ΔH_kJ_per_mol": 159, "log10_of_the_prefactor_of_exp(−ΔH/RT)_per_s": 12.6}}, "300 °C": {"log10_of_the_rate_per_s": {"ωB97M-V": -1.7, "PBE0-D3(BJ)": -1.4, "r²SCAN-D4": -0.4, "ωB97M(2)": -2.0, "CCSD(T)": -2.0}, "spread_across_methods_in_powers_of_ten": 1.6, "in_ωB97M-V": {"set_by": "the saddle", "ΔH_kJ_per_mol": 159, "log10_of_the_prefactor_of_exp(−ΔH/RT)_per_s": 12.7}}, "400 °C": {"log10_of_the_rate_per_s": {"ωB97M-V": 0.5, "PBE0-D3(BJ)": 0.8, "r²SCAN-D4": 1.6, "ωB97M(2)": 0.3, "CCSD(T)": 0.4}, "spread_across_methods_in_powers_of_ten": 1.3, "in_ωB97M-V": {"set_by": "the saddle", "ΔH_kJ_per_mol": 158, "log10_of_the_prefactor_of_exp(−ΔH/RT)_per_s": 12.8}}}, "species": [{"species": "GaCl2(NEt2)", "name": "dichloro(diethylamido)gallium", "formula": "C4H10Cl2GaN", "spin": "singlet", "starts_relaxed": {"by the learned potential": 32, "by DFT, until clearly higher": 3}, "in_PBE0-D3(BJ)": {"bonds_to_the_centre": [{"ligand": "Cl", "count": 2, "distances_Å": {"Ga–Cl": 2.12}, "bond_order": 0.97, "relaxed_force_constant_N_per_m": 250, "ligand's_intrinsic_charge_e": -0.31}, {"ligand": "NEt2", "count": 1, "distances_Å": {"Ga–N": 1.786}, "bond_order": 1.01, "relaxed_force_constant_N_per_m": 414, "ligand's_intrinsic_charge_e": -0.22}], "angles_degrees": {"Cl–Ga–Cl": [119], "Cl–Ga–N": [121]}, "centre's_charge_e": {"intrinsic": 0.84, "Bader": 1.61}, "dipole_moment_D": 2.96, "highest_filled_level_eV": -6.85, "orbital_gap_eV": 5.74, "zero_point_energy_kJ_per_mol": 372.2, "entropy_at_298_K_J_per_mol_K": 450, "strongest_harmonic_infrared_bands_[cm⁻¹,km/mol]": [[447, 89], [1058, 68], [1223, 98], [3025, 64], [3128, 110]], "atoms_Å": "Ga 0.000 0.000 0.000; Cl -0.185 1.971 -0.758; Cl 0.972 -0.283 1.863; C -0.394 -1.609 -3.375; C -1.285 -1.225 -2.205; N -0.648 -1.392 -0.912; C -0.564 -2.747 -0.396; C -1.871 -3.256 0.188; H 0.492 -0.973 -3.405; H -0.064 -2.647 -3.306; H -0.930 -1.493 -4.320; H -1.591 -0.182 -2.315; H -2.209 -1.815 -2.233; H 0.211 -2.783 0.373; H -0.227 -3.417 -1.195; H -2.676 -3.237 -0.548; H -1.761 -4.286 0.533; H -2.175 -2.642 1.038"}}, {"species": "GaHCl2", "name": "dichlorohydridogallium", "formula": "HCl2Ga", "spin": "singlet", "starts_relaxed": {"by the learned potential": 16, "by DFT, until clearly higher": 3}, "in_PBE0-D3(BJ)": {"bonds_to_the_centre": [{"ligand": "H", "count": 1, "distances_Å": {"Ga–H": 1.528}, "bond_order": 0.89, "relaxed_force_constant_N_per_m": 253, "ligand's_intrinsic_charge_e": -0.14}, {"ligand": "Cl", "count": 2, "distances_Å": {"Ga–Cl": 2.119}, "bond_order": 1.0, "relaxed_force_constant_N_per_m": 253, "ligand's_intrinsic_charge_e": -0.31}], "angles_degrees": {"Cl–Ga–Cl": [115], "Cl–Ga–H": [122]}, "centre's_charge_e": {"intrinsic": 0.76, "Bader": 1.45}, "dipole_moment_D": 1.77, "highest_filled_level_eV": -9.17, "orbital_gap_eV": 7.42, "zero_point_energy_kJ_per_mol": 24.7, "entropy_at_298_K_J_per_mol_K": 300, "strongest_harmonic_infrared_bands_[cm⁻¹,km/mol]": [[135, 7], [412, 23], [440, 158], [607, 68], [2084, 72]], "atoms_Å": "Ga 0.000 0.000 0.000; H 0.403 -0.931 -1.143; Cl -0.056 2.107 -0.217; Cl -0.547 -0.722 1.916"}}, {"species": "EtN=CHMe", "name": "N-ethylethanimine", "formula": "C4H9N", "smiles": "CC=NCC", "spin": "singlet"}], "run_times": ["search over shapes, conformers and spins, with the learned potential OrbMol-v2, 3 runs (4 to 18 atoms): 16 to 145 s each on 4 vCPUs (AMD EPYC).", "PBE0-D3(BJ) relaxations and vibrations, in the DFT code (18 atoms): 371 s on 8 vCPUs (AMD EPYC).", "single points in four functionals, with PBE0's charges and bond orders, in the DFT code, 2 runs (18 atoms): 128 to 150 s each on 8 vCPUs (AMD EPYC).", "PBE0-D3(BJ) relaxations and vibrations, in the DFT code, 2 runs (4 to 14 atoms): 23 to 82 s each on 4 vCPUs (AMD EPYC).", "single points in four functionals, with PBE0's charges and bond orders, in the DFT code, 2 runs (4 to 14 atoms): 36 to 47 s each on 4 vCPUs (AMD EPYC).", "CCSD(T) in a triple-zeta basis, and MP2 in a quadruple-zeta one, in the DFT code, 3 runs (14 to 18 atoms): 19 to 584 s each on 16 vCPUs (AMD EPYC).", "CCSD(T) in a triple-zeta basis, and MP2 in a quadruple-zeta one, in the DFT code (4 atoms): 11 s on 8 vCPUs (AMD EPYC).", "search for the saddle point, with the learned potential OrbMol-v2 (18 atoms): 263 s on 4 vCPUs (AMD EPYC).", "PBE0-D3(BJ) saddle search and vibrations, in the DFT code (18 atoms): 160 s on 8 vCPUs (AMD EPYC)."]}